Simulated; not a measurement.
{"formula": "La2Co2O3Se2", "space_group": "I4/mmm", "property": "band gap and magnetic moments under pressure", "method": {"name": "r²SCAN, from cells of slightly less and more volume with the shape and atoms relaxed, at 0 K", "program": "dft", "known_error": "In our tests of r²SCAN on nine mostly stiff crystals without moments, the gap's dE/d ln V was on average 1.0 eV from the measured one and its dE/dP 7 meV per GPa, though a soft crystal's error per GPa can be many times that, and those tests say nothing of a magnet's slopes."}, "notes": ["The remaining notes are on the crystal's structure and ground state.", "r²SCAN can choose the wrong magnetic order, or give one to a crystal that really has none.", "r²SCAN puts the magnetic metals Cr, Fe and Co too low in energy beside many of their compounds, so this crystal's energy above the hull may be too high."], "caution": "The crystal's structure or ground state is in some doubt; see the notes after the results.", "structure": {"cell": {"a": 4.062, "c": 18.537}, "sites": [["La", "4e", 0, 0, 0.1834], ["Co", "4c", 0, 0.5, 0], ["O", "2a", 0, 0, 0], ["O", "4d", 0, 0.5, 0.25], ["Se", "4e", 0, 0, 0.4063]], "relaxed_in": "r²SCAN", "starting_structure": "a measured one from the Crystallography Open Database"}, "values": {"gap_slope_with_pressure_meV_per_GPa": -15.9, "gap_slope_with_log_volume_eV": 1.3, "least_direct_gap_slope_with_log_volume_eV": 1.23, "log_moment_slope_with_log_volume": 0.13, "hydrostatic_bulk_modulus_GPa": 81.9}, "ground_state": {"method": "r²SCAN", "program": "dft", "energy_above_hull_meV_per_atom": 33, "band_gap_eV": 0.93, "magnetic_order": "antiferromagnetic"}, "notes_on_the_results": {"notes": ["With 2% less and more volume (steps of 0.02 in ln V), and the shape and atoms relaxed, in the same magnetic order, the pressure changes by +1.70 and −1.57 GPa, which is a bulk modulus of 81.9 GPa. Each 1% of volume changes a by 0.15% and c by 0.69%.", "The r²SCAN gap changes by −26 meV when squeezed and by +26 meV when stretched, so dE/d ln V is 1.30 eV and dE/dP is −15.9 meV per GPa.", "The least direct gap changes by −25 meV when squeezed and by +24 meV when stretched, so its dE/d ln V is 1.23 eV and its dE/dP is −15.0 meV per GPa.", "The integral of the spin density's size, which is 0.62 μB per atom, changes by −0.26% when squeezed and by +0.24% when stretched, so d ln m/d ln V is 0.13.", "The remaining notes are on the crystal's structure and ground state.", "In its magnetic order, a distortion shifts atoms by up to 0.02 Å, which is averaged out in the structure that is given.", "Without a U, the gap in r²SCAN of a compound with moments on an open d shell can be several times too narrow."]}, "run_times": {"this_property": ["r²SCAN relaxation in a fixed cell, 7 runs (36 atoms, 75 k-points, spin-polarised): from 1.8 min to 2.8 min (both of those: 4 steps) on 16 vCPUs (AMD EPYC), summing to 16 min.", "r²SCAN single point with band energies, 3 runs (36 atoms, 75 k-points, spin-polarised): from 80 s to 2.3 min (both of those: bands at 53 k-points) on 16 vCPUs (AMD EPYC), summing to 5.8 min.", "Together these used 5.8 vCPU-hours."]}}